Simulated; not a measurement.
{"formula": "CaZn2Si2", "space_group": "P4/nmm", "property": "electric field gradients and quadrupole couplings", "method": {"name": "r²SCAN", "program": "dft", "known_error": "In our tests on 74 crystals, 83 quadrupole couplings of various elements lay typically 10% from the measured ones, and within 25% four times in five, though small ones can be far off."}, "notes": ["The gradients are for atoms at rest. Vzz is the tensor's principal value of largest size. A coupling is the size of eQVzz/h, for the isotope's tabulated quadrupole moment Q (Stone, IAEA, INDC(NDS)-0833, 2021). A site's number counts its element's sites in the structure's order."], "caution": "Some of these results are doubtful; see the notes after them.", "values": {"sites": {"Ca": {"Vzz_1e21_V_per_m2": 1.09, "asymmetry": 0.0, "isotope": "43Ca", "quadrupole_coupling_size_MHz": 1.08, "highest_NQR_line_MHz": 0.231}, "Zn1": {"Vzz_1e21_V_per_m2": -2.64, "asymmetry": 0.0, "Vzz_axis": "along c", "isotope": "67Zn", "quadrupole_coupling_size_MHz": 7.8, "highest_NQR_line_MHz": 2.34}, "Zn2": {"Vzz_1e21_V_per_m2": -3.23, "asymmetry": 0.0, "Vzz_axis": "along c (towards a neighbouring Si)", "isotope": "67Zn", "quadrupole_coupling_size_MHz": 9.53, "highest_NQR_line_MHz": 2.86}, "Si1": {"Vzz_1e21_V_per_m2": -4.49, "asymmetry": 0.0}, "Si2": {"Vzz_1e21_V_per_m2": -0.02}}}, "structure": {"origin_choice": 2, "cell": {"a": 4.146, "c": 10.416}, "sites": [["Ca", "2c", 0.25, 0.25, 0.2493], ["Zn", "2a", 0.75, 0.25, 0], ["Zn", "2c", 0.25, 0.25, 0.6353], ["Si", "2b", 0.75, 0.25, 0.5], ["Si", "2c", 0.25, 0.25, 0.8633]], "relaxed_in": "r²SCAN", "starting_structure": "a calculated one from the Open Quantum Materials Database"}, "ground_state": {"method": "r²SCAN", "program": "dft", "energy_above_hull_meV_per_atom": 48, "magnetic_order": "none"}, "notes_on_the_results": {"notes": ["At Ca, Si1 and Si2, a coarser mesh of k-points may change the gradient by up to a quarter, or by 0.04 × 10²¹ V/m² where it is small.", "At Si2 the asymmetry comes out as 0.00. Only Vzz is given as a value, and it shows only that the gradient is near zero, since in a metal so small a one may be mostly the k-mesh's noise.", "The remaining notes are on the crystal's structure and ground state.", "Another structure of this formula, one from the Materials Project in space group I4/mmm, lies 38 meV per atom below the crystal."]}, "run_times": {"this_property": ["r²SCAN single point with electric field gradients (10 atoms, 2,250 k-points): 18 s on 16 vCPUs (Intel Xeon).", "r²SCAN single point with electric field gradients (10 atoms, 1,014 k-points): 28 s on 4 vCPUs (Intel Xeon).", "Together these used 6.7 vCPU-minutes."]}}